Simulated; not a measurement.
{"material": "5 layers of WSe₂, stacked as AbA BcB CbC BcB AbA", "series": ["5 layers of WSe₂: the stacking changes"], "method": "Plane-wave PAW DFT in VASP, with static nuclei and a dipole correction, for a free-standing stack. It's relaxed in r²SCAN+rVV10 at 380 eV and 12×12 k-points, and again in each of rev-vdW-DF2, optB86b-vdW and LDA, on that method's own lattice. The lattice is the lone layer's. HSE06-D3(BJ) gives single points on the r²SCAN+rVV10 structures, at 350 eV and 6×6 k-points. Levels are generalised Kohn–Sham ones, on the mesh and the lines of symmetry, or for HSE06 on its mesh and at the main method's edges and valleys. Spin–orbit coupling is left out unless it's named, and starts with spin were tried in r²SCAN+rVV10. Each layer's type of structure is assumed, and it may never have been made in that form. The stacking is chosen, and keeps its threefold symmetry. It needn't be the lowest. The FFT grids are set by hand, so that compared runs share them, and VASP warns wherever one is under its accurate size.", "definitions": "A stacking's letters are its planes' sites from the bottom, with capitals for the anions and a space between layers. Two layers are parallel if the sites run the same way from the first plane of each to its second. The binding energy is against the layers alone on the same lattice, per area of one interface, and a spacing is between the facing planes of atoms. The potential's step is the electrostatic potential in the vacuum above less that below, and so is positive where the dipole points up. An electron's vacuum level is that much higher below than above. The polarisation is the dipole per area, which is ε₀ times the step. The moved electrons are those that cross the middle of a gap as the layers are put together.", "known_errors": ["Against measurements, r²SCAN+rVV10's mean absolute error, as a share of their mean, is 16% for the steps of BN's and four dichalcogenides' parallel stacks of 2 to 6 layers (chiefly Wang et al., arXiv:2108.07659, and Cao et al., arXiv:2407.20303; 14 values, mostly too low; 18% in changes between like cases, with 13 of 16 the right way; mark met); 0.3% for hexagonal layers' lattice constants, against their bulk crystals' (11 values, mostly too high; 2.2% in changes between like cases, with 53 of 53 the right way; mark met); 1.6% for the distances between layers' middles, against their bulk crystals' (13 values, mostly too high; 3.4% in changes between like cases, with 67 of 67 the right way; mark met). The marks are our own, and were set beforehand.", "r²SCAN+rVV10's steps are 10% off measured ones in bilayers and 20% in thicker stacks, for BN and dichalcogenides. It puts MoS₂'s above those of WS₂, MoSe₂ and WSe₂, where the one study of all four puts it lowest.", "The LDA has no long-range dispersion. Its binding energies in an early sample of bilayers differ from r²SCAN+rVV10's by 34% (144 cases, mostly below, and 50% at worst).", "Band edges and gaps weren't checked against measurements. These methods' gaps, HSE06's included, are usually under a free layer's quasiparticle gap."], "layers": [{"layer": "WSe₂", "structure": "trigonal prismatic (H)", "r²SCAN+rVV10": {"own_lattice_constant_A": 3.303, "strain_percent": 0.0, "size_of_its_own_step_V": 0.0}}], "each_layer_against_the_one_below": ["parallel", "antiparallel", "antiparallel", "parallel"], "lattice_constant_A": {"r²SCAN+rVV10": 3.303, "rev-vdW-DF2": 3.299, "optB86b-vdW": 3.297, "LDA": 3.252}, "binding_energy_meV_per_A2": {"r²SCAN+rVV10": 22.21, "LDA": 12.94}, "spacings_from_the_bottom_A": {"r²SCAN+rVV10": [3.28, 3.26, 3.26, 3.28], "rev-vdW-DF2": [3.185, 3.177, 3.177, 3.185], "optB86b-vdW": [3.198, 3.188, 3.188, 3.198], "LDA": [3.08, 3.072, 3.072, 3.08]}, "potential's_step_mV": {"r²SCAN+rVV10": 0.0, "rev-vdW-DF2": 0.0, "optB86b-vdW": 0.0, "LDA": 0.0, "HSE06-D3(BJ)": -0.1}, "methods_agree_on_its_sign": "too small to tell", "polarisation_pC_per_m": {"r²SCAN+rVV10": 0.0, "rev-vdW-DF2": 0.0, "optB86b-vdW": 0.0, "LDA": 0.0, "HSE06-D3(BJ)": -0.001}, "rise_of_the_mean_potential_at_the_atoms_from_each_layer_to_the_next_mV": {"r²SCAN+rVV10": [-39.4, -0.5, 0.5, 39.4], "rev-vdW-DF2": [-41.9, -1.0, 1.0, 41.9], "rev-vdW-DF2 with spin–orbit coupling": [-41.7, -1.3, 1.3, 41.7], "optB86b-vdW": [-40.3, -0.9, 0.9, 40.3], "LDA": [-50.8, -1.4, 1.4, 50.8], "HSE06": [-36.4, -0.4, 0.4, 36.4]}, "electrons_moved_up_across_each_gap_1e12_per_cm2": {"r²SCAN+rVV10": [1.33, -0.02, 0.02, -1.33]}, "gap_eV": {"r²SCAN+rVV10": 1.229, "rev-vdW-DF2": 1.04, "rev-vdW-DF2 with spin–orbit coupling": 0.934, "optB86b-vdW": 1.065, "LDA": 0.952, "HSE06": 1.621}, "valence_and_conduction_edges_against_the_vacuum_above_eV": {"r²SCAN+rVV10": [-5.026, -3.796], "rev-vdW-DF2": [-5.043, -4.003], "rev-vdW-DF2 with spin–orbit coupling": [-4.989, -4.054], "optB86b-vdW": [-5.008, -3.943], "LDA": [-5.007, -4.056], "HSE06": [-5.203, -3.582]}, "their_places": {"r²SCAN+rVV10": ["Γ, with 5%, 26%, 40%, 26% and 5% on the layers from the bottom", "0.53 of the way from Γ to K, with 9%, 24%, 34%, 24% and 9% on the layers from the bottom"], "rev-vdW-DF2 with spin–orbit coupling": ["Γ, with 5%, 26%, 39%, 26% and 5% on the layers from the bottom", "0.56 of the way from Γ to K, with 16%, 26%, 18%, 26% and 16% on the layers from the bottom"], "HSE06": ["Γ, with 5%, 26%, 39%, 26% and 5% on the layers from the bottom", "0.53 of the way from Γ to K, with 9%, 24%, 35%, 24% and 9% on the layers from the bottom"]}, "r²SCAN+rVV10_structure": {"cell_A": [[2.8606, -1.6516, 0.0], [2.8606, 1.6516, 0.0], [0.0, 0.0, 44.0]], "fractional_positions": {"Se": "0.0000 0.0000 0.1619; 0.0000 0.0000 0.2376; 0.3333 0.3333 0.3122; 0.3333 0.3333 0.3880; 0.6667 0.6667 0.4621; 0.6667 0.6667 0.5379; 0.3333 0.3333 0.6120; 0.3333 0.3333 0.6878; 0.0000 0.0000 0.7624; 0.0000 0.0000 0.8381", "W": "0.3333 0.3333 0.1997; 0.6667 0.6667 0.3501; 0.3333 0.3333 0.5000; 0.6667 0.6667 0.6499; 0.3333 0.3333 0.8003"}}, "run_times": ["r²SCAN+rVV10 relaxation in VASP, 3 runs (3 atoms): 64 to 112 s each on 8 vCPUs (AMD EPYC).", "r²SCAN+rVV10 relaxation in VASP (15 atoms): 788 s on 16 vCPUs (Intel Xeon).", "r²SCAN+rVV10 single point and bands in VASP (15 atoms): 420 s on 32 vCPUs (AMD EPYC).", "rev-vdW-DF2 relaxation in VASP, 2 runs (3 atoms): 71 to 74 s each on 8 vCPUs (AMD EPYC).", "rev-vdW-DF2 relaxation in VASP (15 atoms): 349 s on 16 vCPUs (Intel Xeon).", "rev-vdW-DF2 single point and bands in VASP (15 atoms): 160 s on 16 vCPUs (AMD EPYC).", "rev-vdW-DF2 single point and bands with spin–orbit coupling in VASP (15 atoms): 1,091 s on 32 vCPUs (AMD EPYC).", "optB86b-vdW relaxation in VASP, 2 runs (3 atoms): 71 to 81 s each on 8 vCPUs (AMD EPYC, Intel Xeon).", "optB86b-vdW relaxation in VASP (15 atoms): 391 s on 16 vCPUs (AMD EPYC).", "optB86b-vdW single point and bands in VASP (15 atoms): 192 s on 16 vCPUs (Intel Xeon).", "LDA relaxation in VASP, 2 runs (3 atoms): 26 to 29 s each on 8 vCPUs (AMD EPYC).", "LDA relaxation in VASP (15 atoms): 439 s on 16 vCPUs (AMD EPYC).", "LDA single point and bands in VASP (15 atoms): 197 s on 16 vCPUs (AMD EPYC).", "r²SCAN+rVV10 single points with spin in VASP (15 atoms): 1,548 s on 16 vCPUs (AMD EPYC).", "r²SCAN+rVV10 single points of the layers, together and alone, in VASP (15 atoms): 573 s on 16 vCPUs (AMD EPYC).", "HSE06-D3(BJ) single point in VASP (15 atoms): 857 s on 32 vCPUs (AMD EPYC)."]}